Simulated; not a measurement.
{"formula": "GaSn4Te5", "space_group": "Immm", "property": "Mössbauer parameters", "of": {"nucleus": "119Sn"}, "method": {"name": "r²SCAN+rVV10", "program": "dft", "known_error": "In our tests its isomer shifts missed 27 measured ones by 0.12 mm/s on average, and its splittings were typically a quarter off, and too large for tin(II)."}, "notes": ["The parameters are for atoms at rest. Velocities are for the γ ray of 23.87 keV. The splitting has the sign of eQVzz, for the excited level's tabulated quadrupole moment Q of −132 mb (Stone, IAEA, INDC(NDS)-0833, 2021). A site's number counts its element's sites in the structure's order.", "The isomer shift is against CaSnO₃ or SnO₂, from the density at the nucleus by a straight line that is fitted to the measured shifts of 27 sites. How well it ranks similar crystals hasn't been tested.", "Spin–orbit coupling is left out, which can move the gradients at and beside Sn and Te. In our tests it moved some heavy elements' by next to nothing, and Bi's in Bi₂Se₃ by over half."], "structure": {"cell": {"a": 4.407, "b": 6.23, "c": 22.043}, "sites": [["Ga", "2a", 0, 0, 0], ["Sn", "4i", 0, 0, 0.1954], ["Sn", "4i", 0, 0, 0.4011], ["Te", "2d", 0.5, 0, 0.5], ["Te", "4j", 0.5, 0, 0.0956], ["Te", "4j", 0.5, 0, 0.299]], "relaxed_in": "r²SCAN+rVV10", "starting_structure": "a calculated one from the Alexandria database"}, "values": {"sites": {"Sn1": {"isomer_shift_mm_per_s": 3.33, "quadrupole_splitting_mm_per_s": -0.02}, "Sn2": {"isomer_shift_mm_per_s": 3.31, "quadrupole_splitting_mm_per_s": 0.03, "Vzz_1e21_V_per_m2": -0.33, "asymmetry": 0.13, "Vzz_axis": "along b (towards a neighbouring Te)"}}, "mean_isomer_shift_mm_per_s": 3.32}, "ground_state": {"method": "r²SCAN+rVV10", "program": "dft", "energy_above_hull_meV_per_atom": 55, "magnetic_order": "none"}, "notes_on_the_results": {"notes": ["At Sn1, a coarser mesh of k-points changes the quadrupole splitting by 0.01 mm/s.", "So its gradient, in 10²¹ V/m², isn't given as a value: Vzz = +0.26 along b (towards a neighbouring Te) and η = 0.45.", "By Löwdin's projections, Sn1's valence shell holds 1.84 s and 2.02 p electrons, of which the p orbital along the axis of Vzz holds 0.67 electrons, and the two across it 0.68 each on average; Sn2's valence shell holds 1.83 s and 2.02 p electrons, of which the p orbital along the axis of Vzz holds 0.67 electrons, and the two across it 0.67 each on average. These counts move charge from anions to cations, so they compare only between sites with like neighbours, and to about 0.03 electron. In our tests an imbalance of under 0.2 electron followed the gradient poorly. In a few test crystals an s electron was worth about +3.6 mm/s of shift, and a p electron −0.4."]}, "run_times": {"this_property": ["r²SCAN+rVV10 single point with electric field gradients, 2 runs (10 atoms): 19 s (560 k-points) and 20 s (1,620 k-points) on 16 vCPUs.", "r²SCAN+rVV10 single point (10 atoms, 336 k-points): 13 s on 16 vCPUs (AMD EPYC).", "Together these used 14 vCPU-minutes."]}}